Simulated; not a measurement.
{"formula": "RbBaFe2Br8", "space_group": "P-1", "property": "relaxed structure and formation energy", "method": {"name": "r²SCAN+U+rVV10 (U = 2.5 eV on Fe)", "program": "dft", "known_error": "On oxides and halides with a U in our tests, it missed measured formation enthalpies by 0.03 eV per atom and volumes by 2% on average. Its competing phases and elements may have used any of our builds. Put on one zero, their energies agreed within 0.13 meV per atom in nine of ten, but about one magnetic run in fifty ended in another state."}, "notes": ["A learned potential took the relaxation's first steps, and DFT finished it. No distortion of lower symmetry was looked for, except any that an order of spins or orbitals brings, so the crystal may be unstable against one.", "The hull is built from a list of measured and predicted phases of these elements, in the same method. Most of those were relaxed by a learned potential and then loosely by DFT, which in a few left the potential's cell as it was.", "The energies of the metals with a U, and of O₂, F₂ and Cl₂, each have a shift that is fitted to measured formation enthalpies.", "The states at the Fermi level are averaged over about 0.1 eV.", "A label such as Br1 counts that element's sites, in the structure's order.", "The formation energy is relative to bcc Rb, bcc Ba, Fe's fitted energy and solid Br₂.", "Our list of phases has no other structure of this formula, so none was compared.", "r²SCAN+U+rVV10 can choose the wrong magnetic order, or give one to a crystal that really has none.", "With a U, an order of the d orbitals can distort a crystal far more than it really does."], "caution": "Some of these results are doubtful; see the notes after them.", "structure": {"cell": {"a": 5.717, "b": 6.634, "c": 11.549, "alpha": 86.06, "beta": 83.07, "gamma": 65.73}, "sites": [["Rb", "1a", 0, 0, 0], ["Ba", "1f", 0.5, 0, 0.5], ["Fe", "2i", 0.0586, 0.4404, 0.2594], ["Br", "2i", 0.0078, 0.8873, 0.6671], ["Br", "2i", 0.2785, 0.5114, 0.405], ["Br", "2i", 0.3145, 0.3424, 0.0776], ["Br", "2i", 0.3231, 0.2311, 0.763]], "relaxed_in": "r²SCAN+U+rVV10 (U = 2.5 eV on Fe)", "before_relaxation": {"source": "a calculated one from the Alexandria database", "space_group": "P-3", "cell": {"a": 7.056, "c": 10.901}, "sites": [["Rb", "1a", 0, 0, 0], ["Ba", "1b", 0, 0, 0.5], ["Fe", "2d", "1/3", "2/3", 0.2327], ["Br", "2d", "1/3", "2/3", 0.0168], ["Br", "6g", 0.0037, 0.349, 0.3033]]}}, "values": {"formation_energy_eV_per_atom": -1.334, "energy_above_hull_meV_per_atom": 84, "band_gap_eV": 0.0, "states_at_fermi_level_per_eV_per_atom": 0.63, "unenhanced_sommerfeld_coefficient_mJ_per_K2_per_mol_of_atoms": 1.49, "density_g_per_cm3": 4.08, "volume_Å3_per_atom": 33.03, "magnetic_order": "antiferromagnetic", "kind_of_order_is_decided_in_this_method": false, "net_moment_μB_per_formula_unit": 0.0, "dimensions_of_bonding": 3, "is_polar": false, "nearest_neighbours_Å": {"Fe–Br": 2.37, "Ba–Br": 3.26, "Rb–Br": 3.64}, "neighbours": {"Rb": "10 Br at 3.64 to 4.06 Å [2 more Br at 4.68 Å]", "Ba": "8 Br at 3.26 to 3.52 Å [BaBr₈ cube; 2 more Br at 4.18 Å]", "Fe": "4 Br (1 at 2.37, 2 at 2.39 and 1 at 2.44 Å) [FeBr₄ tetrahedron, angles 104 to 116°]", "Br1": "1 Fe at 2.44 Å, 2 Ba at 3.48 and 3.52 Å and 1 Rb at 3.96 Å", "Br2": "1 Fe at 2.39 Å and 1 Ba at 3.26 Å", "Br3": "1 Fe at 2.37 Å and 3 Rb (1 at 3.64, 1 at 3.67 and 1 at 4.06 Å)", "Br4": "1 Fe at 2.39 Å, 1 Ba at 3.35 Å and 1 Rb at 3.71 Å"}, "lowest_mixture_of_other_formulas": [{"formula": "RbFeBr4", "space_group": "P2_1/c", "share_of_atoms": 0.5, "formation_energy_eV_per_atom": -1.139, "structure_is_from": "our own calculations"}, {"formula": "BaBr2", "space_group": "Pnma", "share_of_atoms": 0.25, "formation_energy_eV_per_atom": -2.556, "structure_is_from": "the Materials Project"}, {"formula": "FeBr2", "space_group": "P-3m1", "share_of_atoms": 0.25, "formation_energy_eV_per_atom": -0.838, "structure_is_from": "the Materials Project"}], "energy_above_that_mixture_meV_per_atom": 84}, "notes_on_the_results": {"notes": ["The crystal's relaxation began in space group P-3 with 12 atoms in the primitive cell, and didn't keep that symmetry.", "Through its 8 Br, Ba shares edges with 2 Ba and 2 Fe, and corners with 4 Fe. Through its 4 Br, Fe shares an edge with 1 Ba, and corners with 2 Ba. That count leaves out Rb.", "The magnetic order is undecided, since the lowest states are too close to rank with confidence.", "Occupations of the d shells' natural orbitals, out of 1 for each spin, with U = 2.5 eV on Fe: Fe, majority 1.00 × 5 and minority 0.64, 0.19, 0.15, 0.11, 0.08.", "The electrons with a U may settle in several states, and this is the lowest that a search found in this cell. The orbitals with a U have less symmetry than the starting structure, and the atoms were free to follow.", "Its Fermi level lies about 0.2 eV above a gap of about 0.8 eV, with 2 electrons between them for every 24 atoms, and about 0.1 eV below a gap of about 1.6 eV, with 2 holes between them for every 24 atoms.", "The crystal comes out as a metal with its U, which suits insulators: a U favours moments, and an order of charges or orbitals that would open a gap can be missed."]}, "run_times": {"relaxation_and_ground_state": ["The learned potential PET-OMat, first guess at the structure, which DFT may not use (12 atoms): 15 s on 4 vCPUs (Intel Xeon).", "r²SCAN+U+rVV10 single point, 2 runs (12 atoms, 24 k-points, spin-polarised): 98 s to 28 min each on 4 vCPUs (Intel Xeon).", "r²SCAN+U+rVV10 single point (12 atoms, 75 k-points, spin-polarised, light settings): 7.4 min on 16 vCPUs (Intel Xeon).", "r²SCAN+U+rVV10 search for the lowest filling of the orbitals, 2 runs (12 atoms, 9 k-points, spin-polarised, light settings): 2.4 to 11 min each on 4 vCPUs (Intel Xeon).", "r²SCAN+U+rVV10 search for the lowest filling of the orbitals (24 atoms, 9 k-points, spin-polarised, light settings): 13 min on 16 vCPUs (Intel Xeon).", "r²SCAN+U+rVV10 single point, 2 runs (12 atoms, 24 k-points, spin-polarised): 57 to 79 s each on 4 vCPUs (Intel Xeon).", "r²SCAN+U+rVV10 single point, 35 runs: from 12 s (24 atoms, 12 k-points, spin-polarised, light settings) to 2.5 min (12 atoms, 252 k-points, spin-polarised) on 16 vCPUs (Intel Xeon), summing to 34 min.", "r²SCAN+U+rVV10 relaxation, 4 runs (12 atoms, spin-polarised): from 56 s (120 k-points, 2 steps) to 5.0 min (81 k-points, 18 steps) on 16 vCPUs (Intel Xeon), summing to 11 min.", "r²SCAN+U+rVV10 single point with band energies (24 atoms, 126 k-points, bands at 164 k-points, spin-polarised): 3.8 min on 16 vCPUs (Intel Xeon).", "Together these used 22 vCPU-hours."]}}